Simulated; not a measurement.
{"formula": "PrBi", "space_group": "P4/mmm", "property": "optical response and colour of a metal", "method": {"name": "r²SCAN+rVV10", "program": "our DFT code", "known_error": "In our tests on 21 metals, its reflectance near 633 nm missed the measured one by 4 percentage points in the median, but by 19 to 28 in copper, TiN and AuAl₂, and in an earlier test by 38 in VN."}, "notes": ["The spectrum is that of independent particles, without local fields or spin–orbit coupling. The free electrons' damping isn't calculated, but taken as 0.1 eV. The transitions between bands are smeared by 0.1 eV, and their lifetimes, which would smooth peaks and dips, are left out.", "A reflectance is a flat surface's at normal incidence, and the colour is that of its mirror reflection in daylight. They and ε are means over polarisations. The film is free-standing and has that mean ε, and the sunlight is AM1.5G. The sphere is far smaller than the wavelength, and a value for a range is a mean over photon energy. The dip is the lowest clear local minimum from 390 to 750 nm, and its place is only rough.", "The 4f electrons of Pr are held in the core, so every transition from or to them is missing.", "The lowest plasmon is taken as the first energy at which ε₁ rises through zero with an ε₂ under 2, or under 5 if that zero is sharp. The strongest peak of energy loss can lie far higher. Over 8 eV ε₁ often grazes zero, so the plasmon can be many eV wide, and another zero could have counted. Its energy hasn't been tested against measurement.", "The remaining notes are on the crystal's structure and ground state.", "Pr is calculated as trivalent, with its 4f electrons held in the core, so their moment and levels are left out. Its PAW file is pslibrary's, regenerated with an added f projector that was set by agreement with VASP.", "The ground state's values with spin–orbit coupling are our DFT code's without it, plus the changes that VASP finds in r²SCAN, since our DFT code can't add it with our PAW files that hold 4f electrons in the core."], "values": {"unscreened_plasma_energy_of_free_electrons_eV": 3.86, "least_unscreened_plasma_energy_over_polarisations_eV": 2.59, "polarisation_of_plasmon_and_onset": "along c", "lowest_plasmon_eV": 14.09, "interband_onset_eV": null, "reflectance_percent": {"450 nm": 52, "550 nm": 50, "633 nm": 49, "650 nm": 49}, "permittivity_at_633_nm": {"ε1": 5.6, "ε2": 19}, "dip_in_reflectance": {"wavelength_nm": 650, "reflectance_percent": 49}, "interband_ε2": {"0.5 eV": 41, "0.75 eV": 28, "1 eV": 27, "1.25 eV": 23, "1.5 eV": 20, "2 eV": 19, "3 eV": 18, "5 eV": 7.1}, "colour_CIELAB": {"L*": 76, "a*": -1, "b*": -2, "C*": 2}, "sunlight_absorbed_by_an_opaque_piece_percent": 46, "daylight_through_a_10_nm_film_percent": 23, "width_of_hyperbolic_range_eV": 0.12, "absorption_of_a_small_sphere_in_water_um2_per_um3": {"400 to 700 nm": 11, "700 to 1350 nm": 3.8}, "mean_interband_ε2_from_800_to_2500_nm": 26}, "structure": {"cell": {"a": 4.23, "c": 3.459}, "sites": [["Pr", "1a", 0, 0, 0], ["Bi", "1d", 0.5, 0.5, 0.5]], "relaxed_in": "r²SCAN+rVV10", "starting_structure": "a calculated one from the Open Quantum Materials Database"}, "ground_state": {"method": "r²SCAN+rVV10", "program": "our DFT code", "energy_above_hull_meV_per_atom": 258, "magnetic_order_without_4f_moments": "none"}, "notes_on_the_results": {"notes": ["The free electrons' plasma energy is 3.86 eV (2.6 across c and 5.6 along c). The plasmon is given for light polarised along c, where the crystal conducts best. That polarisation's ε₁ first rises through zero at 1.87 eV, but with an ε₂ of 17 that is too damped to count as a plasmon. The lowest zero that is sharp, or has little loss, is the plasmon at 14.09 eV.", "For light polarised along c, the ε₂ of the transitions between bands is already over 1 at 0.3 eV, the lowest energy that is looked at, so no onset is given. A clear window, in which it stays under 1 just above the plasmon, is looked for only where the plasmon lies under 5 eV.", "At 633 nm, depending on the polarisation, it reflects 47% across c and 53% along c, a contrast of 6 points.", "The absorption of a small sphere of it in water has no strong, clear peak between 0.5 and 5 eV, but rises to 75 μm² per μm³ by 5 eV. The sphere's plasmon needs ε₁ near −3.5 and a small ε₂.", "From 1.23 eV to 1.35 eV the crystal is hyperbolic: ε₁ is negative for one polarisation and positive for another, and in both larger in size than ε₂. The loss matters least at 1.27 eV, where ε is 19 + 17i across c and −39 + 34i along c. Its lower end is set by the negative ε₁, and just beyond it ε is −41 + 41i along c. Its upper end is set by the positive ε₁, and just beyond it ε is 19 + 19i across c.", "The remaining notes are on the crystal's structure and ground state.", "The crystal lies 258 meV per atom above another structure of this formula, a measured one (COD 9008699) in space group Fm-3m."]}, "run_times": {"this_property": ["Our DFT code, r²SCAN+rVV10 single point with independent-particle optics (2 atoms, 900 k-points, 225-point k-mesh for the optics, 37 bands, k·p interpolation between the k-points): 21 s on 4 vCPUs (AMD EPYC)."]}}